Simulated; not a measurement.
{"formula": "ZrTiNb", "space_group": "I2_12_12_1", "property": "electric field gradients and quadrupole couplings", "method": {"name": "r²SCAN", "program": "dft", "known_error": "In our tests on 74 crystals, 83 quadrupole couplings of various elements lay typically 10% from the measured ones, and within 25% four times in five, though small ones can be far off."}, "notes": ["The gradients are for atoms at rest. Vzz is the tensor's principal value of largest size. A coupling is the size of eQVzz/h, for the isotope's tabulated quadrupole moment Q (Stone, IAEA, INDC(NDS)-0833, 2021)."], "caution": "Some of these results are doubtful; see the notes after them.", "structure": {"cell": {"a": 5.161, "b": 5.781, "c": 7.951}, "sites": [["Zr", "4c", 0, 0.25, 0.1252], ["Ti", "4a", 0.5026, 0, 0.25], ["Nb", "4b", 0.25, 0.7827, 0]], "relaxed_in": "r²SCAN", "starting_structure": "a calculated one from the Alexandria database"}, "values": {"sites": {"Zr": {"Vzz_1e21_V_per_m2": 6.5, "asymmetry": 0.17, "isotope": "91Zr", "quadrupole_coupling_size_MHz": 27.6, "highest_NQR_line_MHz": 8.24}, "Ti": {"Vzz_1e21_V_per_m2": 2.58, "asymmetry": 0.83, "isotope": "49Ti", "quadrupole_coupling_size_MHz": 15.4, "highest_NQR_line_MHz": 3.06}, "Nb": {"Vzz_1e21_V_per_m2": 14.6, "asymmetry": 0.46, "Vzz_axis": "at 16° to its shortest bond (to Nb)", "isotope": "93Nb", "quadrupole_coupling_size_MHz": 113, "highest_NQR_line_MHz": 18.5}}}, "ground_state": {"method": "r²SCAN", "program": "dft", "energy_above_hull_meV_per_atom": 105, "magnetic_order": "none"}, "notes_on_the_results": {"notes": ["By Löwdin's projections, Nb's d orbitals hold 4.66 electrons, and dxy + dx²−y² − (dxz + dyz)/2 − dz² is −0.09, with z along the axis of Vzz. These counts move charge from anions to cations, so they compare only between sites with like neighbours, and to about 0.03 electron. A positive imbalance makes Vzz more positive, but uneven p orbitals, which aren't counted, often outweigh it.", "At Zr and Ti, a coarser mesh of k-points may change the gradient by up to a quarter, or by 0.04 × 10²¹ V/m² where it is small.", "Where the asymmetry is near 1, Vzz's sign and axis say little.", "The remaining notes are on the crystal's structure and ground state.", "The crystal's relaxation began in space group Imma with 6 atoms in the primitive cell, and didn't keep that symmetry."]}, "run_times": {"this_property": ["r²SCAN single point with electric field gradients, 2 runs (6 atoms): 58 s (1,728 k-points) and 1.9 min (3,456 k-points) on 4 vCPUs (Intel Xeon).", "r²SCAN single point (6 atoms, 10×10×10 k-mesh): 89 s on 4 vCPUs (Intel Xeon).", "Together these used 18 vCPU-minutes."]}}